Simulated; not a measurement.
{"formula": "Y2Cu3Si", "space_group": "Pmm2", "property": "electric field gradients and quadrupole couplings", "method": {"name": "r²SCAN", "program": "dft", "known_error": "In our tests on 74 crystals, 83 quadrupole couplings of various elements lay typically 10% from the measured ones, and within 25% four times in five, though small ones can be far off."}, "notes": ["The gradients are for atoms at rest. Vzz is the tensor's principal value of largest size. A coupling is the size of eQVzz/h, for the isotope's tabulated quadrupole moment Q (Stone, IAEA, INDC(NDS)-0833, 2021). A site's number counts its element's sites in the structure's order."], "caution": "Some of these results are doubtful; see the notes after them.", "structure": {"cell": {"a": 3.674, "b": 4.103, "c": 7.313}, "sites": [["Y", "1a", 0, 0, 0], ["Y", "1b", 0, 0.5, 0.4968], ["Cu", "1c", 0.5, 0, 0.3355], ["Cu", "1c", 0.5, 0, 0.6717], ["Cu", "1d", 0.5, 0.5, 0.1556], ["Si", "1d", 0.5, 0.5, 0.8283]], "relaxed_in": "r²SCAN", "starting_structure": "a calculated one from the Materials Project"}, "values": {"sites": {"Y1": {"Vzz_1e21_V_per_m2": -3.31, "asymmetry": 0.41}, "Y2": {"Vzz_1e21_V_per_m2": -2.21, "asymmetry": 0.53}, "Cu1": {"Vzz_1e21_V_per_m2": 7.44, "asymmetry": 0.61, "Vzz_axis": "along a", "isotope": "63Cu", "quadrupole_coupling_size_MHz": 39.6, "highest_NQR_line_MHz": 21.0}, "Cu2": {"Vzz_1e21_V_per_m2": 6.56, "asymmetry": 0.02, "Vzz_axis": "along a", "isotope": "63Cu", "quadrupole_coupling_size_MHz": 34.9, "highest_NQR_line_MHz": 17.4}, "Cu3": {"Vzz_1e21_V_per_m2": 6.0, "asymmetry": 0.51, "Vzz_axis": "along a", "isotope": "63Cu", "quadrupole_coupling_size_MHz": 31.9, "highest_NQR_line_MHz": 16.6}, "Si": {"Vzz_1e21_V_per_m2": 3.16, "asymmetry": 0.48}}}, "ground_state": {"method": "r²SCAN", "program": "dft", "energy_above_hull_meV_per_atom": 47, "magnetic_order": "none"}, "notes_on_the_results": {"notes": ["By Löwdin's projections, Cu1's d orbitals hold 9.72 electrons, and dxy + dx²−y² − (dxz + dyz)/2 − dz² is 0.00, with z along the axis of Vzz; Cu2's d orbitals hold 9.69 electrons, and dxy + dx²−y² − (dxz + dyz)/2 − dz² is −0.04, with z along the axis of Vzz; Cu3's d orbitals hold 9.71 electrons, and dxy + dx²−y² − (dxz + dyz)/2 − dz² is −0.02, with z along the axis of Vzz. These counts move charge from anions to cations, so they compare only between sites with like neighbours, and to about 0.03 electron. A positive imbalance makes Vzz more positive, but uneven p orbitals, which aren't counted, often outweigh it.", "At Y1, Y2 and Si, a coarser mesh of k-points may change the gradient by up to a quarter, or by 0.04 × 10²¹ V/m² where it is small."]}, "run_times": {"this_property": ["r²SCAN single point with electric field gradients (6 atoms, 3,570 k-points): 21 s on 16 vCPUs (AMD EPYC).", "r²SCAN single point with electric field gradients (6 atoms, 1,584 k-points): 81 s on 4 vCPUs (Intel Xeon).", "r²SCAN single point (6 atoms, 800 k-points): 59 s on 4 vCPUs (Intel Xeon).", "Together these used 15 vCPU-minutes."]}}